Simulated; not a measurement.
{"formula": "Mg4FeO5", "space_group": "P-1", "property": "phonon spectrum", "method": {"name": "harmonic phonons by finite displacements in r²SCAN+U", "program": "The DFT code for the forces and phonopy 4.13 for the interpolation, with our own scripts for the force constants and sums", "known_error": "In our tests of r²SCAN on magnetic insulators, mostly with a U, the highest optical frequency at Γ, without any longitudinal shift, was typically 1% from the measured one and at worst 35% (17 crystals), and the entropy, which lacks the spins' part, up to 22% too low (4)."}, "notes": ["The force constants are from frozen waves at 12 distinct wavevectors, on a superlattice that is at least 10 Å across.", "The LO–TO splitting is from Born charges and ε∞ found by perturbation theory with PBEsol+U, on the crystal as relaxed in PBEsol+U, with a U of 3.5 eV on Fe, so the longitudinal modes and the highest frequency are less sure than the rest.", "The optical frequencies at Γ are without the shift of the longitudinal modes.", "The sums over the modes are given whether or not the crystal survives to each temperature, and leave out anharmonicity, thermal expansion and the spins' part.", "An instability between the calculated wavevectors could be missed, as could a weak one to a uniform strain.", "The Debye temperature is that of a Debye spectrum with the same mean frequency, and can lie far from the usual one, which rests on the sound waves.", "The dispersion's lines are in the reciprocal axes of the conventional cell, and run from Γ up to the wave that doubles the primitive cell. A point with * is interpolated, which is least sure for the lowest branches, and can make a real mode imaginary. At ζ = 0 the longitudinal modes have their shift for that direction.", "Wavevectors q are in the reciprocal axes of the conventional cell.", "The remaining notes are on the crystal's structure and ground state.", "In our tests on oxides, the gap in r²SCAN with a U missed measured ones by 0.5 eV on average, and was about as often too wide as too narrow.", "r²SCAN+U can choose the wrong magnetic order, or give one to a crystal that really has none.", "With a U, an order of the d orbitals can distort a crystal far more than it really does."], "caution": "Some of these results are doubtful; see the notes after them.", "structure": {"cell": {"a": 2.98, "b": 5.162, "c": 6.727, "alpha": 98, "beta": 102.54, "gamma": 105.88}, "sites": [["Mg", "2i", 0.2003, 0.799, 0.6006], ["Mg", "2i", 0.41, 0.6056, 0.2027], ["Fe", "1a", 0, 0, 0], ["O", "1h", 0.5, 0.5, 0.5], ["O", "2i", 0.1038, 0.8991, 0.3065], ["O", "2i", 0.2764, 0.6898, 0.8965]], "relaxed_in": "r²SCAN+U (U = 2.5 eV on Fe)", "starting_structure": "a calculated one from the Materials Project"}, "values": {"has_imaginary_modes": false, "highest_frequency_cm-1": 685, "optical_frequencies_at_gamma_cm-1": [183, 225, 243, 257, 264, 268, 279, 315, 357, 362, 362, 363, 373, 386, 390, 394, 403, 420, 421, 421, 425, 436, 478, 542, 543, 567, 597], "highest_longitudinal_frequency_at_gamma_cm-1": 685, "frequencies_at_zone_boundary_cm-1": {"q = (0, 0, 1/2)": [125, 127, 133, 141, 195, 224, 226, 254, 275, 286, 300, 346, 348, 353, 371, 374, 377, 382, 398, 403, 416, 420, 461, 473, 498, 512, 526, 569, 634, 673], "q = (0, 1/2, 0)": [142, 168, 173, 185, 198, 216, 257, 257, 269, 274, 297, 311, 341, 347, 350, 364, 371, 377, 395, 395, 407, 414, 430, 450, 497, 529, 559, 579, 639, 666], "q = (0, 1/2, 1/2)": [150, 172, 189, 196, 199, 216, 231, 240, 252, 273, 316, 330, 345, 350, 362, 373, 378, 381, 393, 398, 398, 408, 414, 420, 456, 519, 602, 625, 626, 650], "q = (1/2, 0, 1/2)": [193, 207, 212, 272, 275, 286, 286, 293, 312, 335, 356, 373, 374, 375, 387, 395, 414, 419, 423, 428, 437, 442, 451, 455, 467, 525, 532, 549, 572, 576], "q = (1/2, 0, 0)": [193, 208, 215, 277, 277, 291, 294, 302, 304, 332, 342, 344, 356, 394, 398, 405, 410, 412, 416, 423, 434, 436, 454, 465, 497, 529, 538, 549, 559, 569], "q = (1/2, 1/2, 0)": [194, 206, 209, 263, 277, 282, 289, 293, 317, 337, 356, 359, 369, 382, 385, 408, 412, 414, 423, 433, 438, 448, 452, 459, 461, 526, 530, 537, 573, 580], "q = (1/2, 1/2, 1/2)": [194, 206, 215, 270, 277, 292, 296, 301, 302, 329, 347, 349, 355, 386, 396, 399, 403, 415, 416, 422, 433, 446, 466, 478, 499, 512, 519, 554, 566, 571]}, "dispersion_cm-1": {"(ζ, 0, 0)": {"ζ = 0": [0, 0, 0, 184, 225, 243, 257, 264, 270, 279, 315, 357, 362, 363, 364, 382, 386, 393, 403, 417, 420, 421, 425, 435, 478, 542, 543, 567, 597, 660], "ζ = 1/4*": [146, 153, 190, 223, 241, 263, 274, 282, 318, 323, 343, 361, 367, 379, 382, 390, 396, 399, 409, 413, 420, 432, 439, 471, 483, 494, 524, 552, 589, 641], "ζ = 1/2": [193, 208, 215, 277, 277, 291, 294, 302, 304, 332, 342, 344, 356, 394, 398, 405, 410, 412, 416, 423, 434, 436, 454, 465, 497, 529, 538, 549, 559, 569]}, "(0, ζ, 0)": {"ζ = 0": [0, 0, 0, 183, 226, 243, 257, 264, 268, 279, 315, 357, 362, 362, 365, 386, 390, 390, 403, 406, 421, 421, 425, 434, 478, 542, 543, 567, 597, 676], "ζ = 1/4*": [84, 90, 151, 182, 217, 234, 245, 254, 268, 270, 296, 344, 355, 358, 364, 373, 385, 394, 399, 404, 408, 425, 430, 441, 460, 530, 561, 588, 606, 674], "ζ = 1/2": [142, 168, 173, 185, 198, 216, 257, 257, 269, 274, 297, 311, 341, 347, 350, 364, 371, 377, 395, 395, 407, 414, 430, 450, 497, 529, 559, 579, 639, 666]}, "(0, 0, ζ)": {"ζ = 0": [0, 0, 0, 183, 225, 243, 257, 264, 268, 279, 315, 361, 362, 363, 370, 382, 386, 391, 403, 416, 420, 421, 425, 436, 478, 539, 542, 564, 597, 669], "ζ = 1/4*": [68, 69, 112, 170, 191, 231, 245, 272, 282, 287, 305, 342, 351, 365, 369, 375, 383, 392, 397, 404, 416, 420, 438, 466, 493, 520, 535, 565, 619, 671], "ζ = 1/2": [125, 127, 133, 141, 195, 224, 226, 254, 275, 286, 300, 346, 348, 353, 371, 374, 377, 382, 398, 403, 416, 420, 461, 473, 498, 512, 526, 569, 634, 673]}}, "density_of_states": {"bin_width_cm-1": 40, "percent_of_modes": [0, 0, 1, 2, 6, 6, 9, 9, 9, 17, 16, 8, 4, 5, 4, 3, 1, 0]}, "mean_frequency_cm-1": 375, "mean_frequency_by_element_cm-1": {"Mg": 342, "Fe": 219, "O": 433}, "debye_temperature_of_the_mean_frequency_K": 720, "widest_gap_cm-1": 0, "zero_point_energy_meV_per_atom": 69.8, "vibrational_free_energy_meV_per_atom": {"50 K": 70, "100 K": 69, "200 K": 64, "298 K": 52, "600 K": -20, "1000 K": -172}, "vibrational_entropy_J_per_K_mol_atoms": {"50 K": 0.2, "100 K": 1.9, "200 K": 8.4, "298 K": 15.0, "600 K": 30.0, "1000 K": 42.2}, "isochoric_heat_capacity_J_per_K_mol_atoms": {"50 K": 0.7, "100 K": 4.9, "200 K": 14.2, "298 K": 18.9, "600 K": 23.2, "1000 K": 24.3}, "isochoric_specific_heat_at_298_K_J_per_g_K": 0.811, "mean_on_site_force_constant_N_per_m": {"Mg": 183, "Fe": 182, "O": 187}, "rms_displacement_along_one_axis_at_298_K_Å": {"Mg": 0.065, "Fe": 0.063, "O": 0.065}, "rms_displacement_along_one_axis_at_0_K_Å": {"Mg": 0.047, "Fe": 0.039, "O": 0.052}, "rms_displacement_by_axis_at_298_K_Å": {"Mg": {"a": 0.064, "b": 0.064, "c": 0.066}, "Fe": {"a": 0.066, "b": 0.063, "c": 0.061}, "O": {"a": 0.065, "b": 0.064, "c": 0.066}}}, "ground_state": {"method": "r²SCAN+U", "program": "dft", "energy_above_hull_meV_per_atom": 10, "magnetic_order": "antiferromagnetic"}, "notes_on_the_results": {"notes": ["The zone's boundary is listed only where a wave doubles the cell. The softest mode there has 67% of its kinetic energy on Fe, 18% on O and 15% on Mg, and moves the atoms mostly along a. Fe moves furthest.", "The spectrum has no gap wider than 6 cm⁻¹.", "The forces are those of its calculated antiferromagnetic order at 0 K.", "Its d or f orbitals are ordered, and how its modes split depends on which of their states the search found.", "The remaining notes are on the crystal's structure and ground state.", "The crystal's relaxation began in space group C2/m with 10 atoms in the primitive cell, and didn't keep that symmetry.", "The lowest calculated mixture of competing phases rests on the fitted energy of Fe, with which that metal's compounds are usually off by 0.1 eV for each of its atoms, and seldom by over 0.3. Alloys and other metal-rich compounds of Fe are left out in r²SCAN+U, and one of them might lower the mixture."]}, "run_times": {"this_property": ["r²SCAN+U single point, 211 runs (spin-polarised): from 15 s (20 atoms, 96 k-points) to 96 s (40 atoms, 48 k-points) on 16 vCPUs, summing to 2.8 h.", "PBEsol+U single point, 4 runs (20 atoms, spin-polarised): from 7 s (36 k-points, light settings) to 15 s (60 k-points) on 4 vCPUs (AMD EPYC), summing to 43 s.", "PBEsol+U single point (20 atoms, 210 k-points, spin-polarised): 22 s on 16 vCPUs (AMD EPYC).", "PBEsol+U search for the lowest filling of the orbitals, 2 runs (20 atoms, 18 k-points, spin-polarised, light settings): 7 to 39 s each on 4 vCPUs (AMD EPYC).", "PBEsol+U relaxation (20 atoms, 60 k-points, spin-polarised, 5 steps): 12 s on 16 vCPUs (AMD EPYC).", "PBEsol+U single point with band energies, 2 runs (20 atoms, 210 k-points, spin-polarised): 13 s (bands at 29 k-points) and 34 s (bands at 179 k-points) on 16 vCPUs (AMD EPYC).", "PBEsol+U DFPT permittivity and Born charges with their ground state (20 atoms, 96 k-points, further k-points of its own for the field's response, spin-polarised): 73 s on 16 vCPUs (AMD EPYC).", "phonopy, phonon spectrum and thermal properties from given force constants (10 atoms): 6 s on 4 vCPUs (AMD EPYC).", "phonopy, phonon density of states from given force constants (10 atoms): 4 s on 4 vCPUs (AMD EPYC).", "phonopy, phonon dispersion from given force constants (10 atoms): 2 s on 4 vCPUs (AMD EPYC).", "Together these used 45 vCPU-hours."]}}